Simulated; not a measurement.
{"formula": "Sr2Ir3Zn2", "space_group": "C2/m", "property": "orbital make-up of the electronic states", "method": {"name": "r²SCAN, with Löwdin's projections of the states", "program": "our DFT code", "known_error": "In our tests on 61 crystals, our DFT code and VASP agreed within 0.05 eV on a centre and 1 point on a share nine times in ten, but another choice of orbitals often changes a share by 10 to 60% of itself, and typically moves a centre by 0.1 eV, or by 0.3 for an early metal's d and 0.7 for a metal's p."}, "notes": ["Our DFT code projects the states on free atoms' orbitals, made orthogonal by Löwdin's method, and our own script averages over energy, so counts and shares are approximate.", "A shell's centre is the mean energy of the middle 80% of its filled states, over all its element's atoms, and its marks are the means around their 10% and 90% points. Its count includes its share of the bonds, so a formally empty shell has one too.", "In our tests against measurement (in arXiv:1505.05245 and arXiv:2007.11150), r²SCAN put the d states of Zn and Cd 1.6 to 3.2 eV too high.", "Energies are from the Fermi level, and states are counted down to −12 eV, or −17 for Zn 3d. A shell may have gaps between its marks, so its centre is a mean and needn't be a level. Weight in a distant band can pull a mark far out, and the centre too.", "Densities of states are of both spins, and are converged to about 5%, except beside narrow peaks and in dips. Those at the Fermi level are averaged over about 0.1 eV, so beside a steep edge they take in its tail.", "The rest of the states lies in shells that aren't named, such as most elements' outer s, or in no orbital, as between the atoms. Most metals' empty p shells aren't projected on, so their neighbours' counts and shares take in part of that weight.", "The empty d shell of Sr is projected on for the shares, and not for the counts.", "The d shell of Sr is wide enough to take in part of the neighbours' states, so its weight at the Fermi level can be too high.", "These states are calculated without spin–orbit coupling, which would split Ir 5d."], "caution": "The crystal's structure or ground state is in some doubt; see the notes after the results.", "values": {"filled_shells": {"Ir 5d": {"electrons_per_atom": 8.3, "centre_eV": -2.74, "lower_mark_eV": -4.8, "upper_mark_eV": -0.9}, "Zn 3d": {"electrons_per_atom": 10.0, "centre_eV": -7.22, "lower_mark_eV": -7.4, "upper_mark_eV": -7.0}}, "states_at_the_fermi_level_per_eV_per_atom": 0.31, "mean_states_per_eV_per_atom_in_ranges_from_the_fermi_level": {"−1.5 to 0 eV": 0.61, "−0.3 to 0 eV": 0.37, "0 to 0.3 eV": 0.49, "0 to 1.5 eV": 0.57}, "shares_at_the_fermi_level_percent": {"Ir 5d": 61, "Sr 4d": 15, "Zn 3d": 1, "the rest": 23}, "states_at_the_fermi_level_per_eV_per_atom_of_its_element": {"Sr 4d": 0.16, "Ir 5d": 0.44, "Zn 3d": 0.007}}, "structure": {"cell": {"a": 10.832, "b": 4.432, "c": 6.884, "beta": 121.22}, "sites": [["Sr", "4i", 0.3334, 0, 0.2211], ["Ir", "2a", 0, 0, 0], ["Ir", "4i", 0.0757, 0, 0.4162], ["Zn", "4i", 0.3621, 0, 0.7308]], "relaxed_in": "r²SCAN", "starting_structure": "a calculated one from the Alexandria database"}, "ground_state": {"method": "r²SCAN", "program": "our DFT code", "energy_above_hull_meV_per_atom": 106, "magnetic_order": "antiferromagnetic", "kind_of_order_is_decided_in_this_method": false}, "notes_on_the_results": {"notes": ["Within 1.5 eV of the Fermi level the density of states, per eV and atom and averaged over about 0.1 eV, is highest (0.77) at −1.00 eV. Within 1.5 eV of the Fermi level it is lowest (0.31) at the Fermi level.", "The remaining notes are on the crystal's structure and ground state.", "The magnetic order is undecided, since the lowest states are too close to rank with confidence. DFT often gives a metal weak moments that the real one lacks, so this one's may not be real."]}, "run_times": {"this_property": ["Our DFT code, r²SCAN single point with density of states, 2 runs (14 atoms, 160 k-points, 1,050-point k-mesh for the density of states, spin-polarised): 2.1 to 2.4 min each on 16 vCPUs (AMD EPYC).", "Of these, the runs added for the analysis of the shells (methods run: r²SCAN) used 38 vCPU-minutes.", "Of these, the runs added for the analysis of the Fermi level (methods run: r²SCAN) used 34 vCPU-minutes.", "A calculation may also rest on runs that weren't added for it."]}}